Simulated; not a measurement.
{"title": "On fluorinated rutile SnO₂(110), with 9.3 F per nm², HCl hands one Cl to one Sn atom, and leaves with one of the surface's halogen atoms", "sort": "barrier of a ligand exchange", "process": "A model of a step in thermal atomic layer etching. Materials and reagents are varied systematically, so this pair needn't be a known or workable etch.", "equation": "F* + HCl → Cl* + HF", "notation": "A star marks what is bound to the surface. Each gas is the one written molecule, though some would condense or form dimers, as those of Al and Ga do strongly.", "surface": "fluorinated rutile SnO₂(110), with 9.3 F per nm². The reacting atom is one of the top Sn atoms, chosen for its bonds to F. It starts with 5 O and 1 F as neighbours, of which 1 F is terminal. Only paths that hand the ligand to that atom were searched.", "series": [{"series": "On fluorides and fluorinated surfaces, HCl hands one Cl to a metal atom, and leaves with one of the surface's halogen atoms", "what_changes": "the surface", "here": "fluorinated rutile SnO₂(110), with 9.3 F per nm²"}, {"series": "On fluorinated rutile SnO₂(110), with 9.3 F per nm², a reagent hands one Cl to one Sn atom, and leaves with one of the surface's halogen atoms", "what_changes": "the reagent", "here": "HCl"}, {"series": "On fluorinated rutile SnO₂(110), with 9.3 F per nm², HL hands one L to one Sn atom, and leaves with one of the surface's halogen atoms", "what_changes": "the ligand L", "here": "Cl"}], "method": {"slab": "The slab was cut from the bulk crystal, with 4 trilayers, of which the lowest 2 are held. Some of the top layer's O were each exchanged for two F, at places that were sought with the learned potential PET-MAD and ranked in r²SCAN+rVV10. Its back has the same ending, which is held too. For this record DFT relaxed all but the 78 held atoms of the slab's 156 (Sn₄₈O₈₄F₂₄), in a periodic cell of 11.71 by 11.71 Å at 70° (1.29 nm²) that is 30 Å high.", "dft": "Plane-wave PAW DFT, with a cutoff of 570 eV (around which the plane waves fade out), the Γ point alone, Gaussian smearing of 0.02 eV and a dipole correction. Each gas is one molecule in a box, at the same cutoff. Structures were converged on r²SCAN+rVV10's own forces, to 0.03 eV/Å unless a doubt says otherwise, by our optimiser, in which a learned potential only chooses the next point. Each energy is then a single point with a search for lower electronic states, magnetic ones included. The values in HSE06-D3(BJ), rev-vdW-DF2 and RPBE are such single points on r²SCAN+rVV10's structures, and not those methods' own minima or saddles. RPBE has no dispersion term, so can put a state that dispersion binds, as it does a large adsorbed molecule, far too high.", "search": "Paths were searched with the potential PET-MAD (PET-MAD-S 1.6, learned from r²SCAN without spin), with D3(BJ) added. From 15 choices of reacting atoms it relaxed 194 poses with the bonds half made, tried to climb from 17 of them to saddles, and drove the bonds from 20 other starts, and found 25 paths, repeats included. The choices were of these sorts: H goes to a terminal F of the same Sn atom; H goes to a terminal F that isn't bonded to that Sn atom; H goes to a bridging F that isn't bonded to that Sn atom. 3 of the lowest paths were then tried in DFT. The record gives one that runs downhill from the gas if there is one, and otherwise the lowest, preferring those without side reactions. Each saddle has a negative curvature in DFT, and was followed down on both sides. A lower path, or another reaction altogether, may exist. Any barrier between the gas and the path's start wasn't searched for in DFT. Where a path's products lie above its saddle, it was ranked mostly by their energy in the potential. The potential also searched for deeper bound states, from about 30 starts in which the ligand had already passed. By the potential, none was deep enough for its rise to the products to exceed the path's largest.", "zero_point_terms": "They are harmonic, from the vibrations of 9 atoms at and around the reacting bonds, with all the others held.", "warnings": "The optimiser's points go through the program's interface for dynamics, which can warn of a trajectory's energy whenever the search jumps to an unrelated structure. A real change of electronic state at a given structure shows against its single point, and is then listed as a doubt."}, "known_errors": ["This sort missed our check against the temperatures at which chlorosilanes begin to exchange Cl for F on fluoride powders, which tests only an order. Over 14 cases, the path's highest point over the free reagent in r²SCAN+rVV10 put 16 of 22 like pairs (73%) in the measured order, where the mark was 75% and chance gives 50%. No other reagent or sort of surface was tested. Si(CH₃)₄, which doesn't react, lay above SiCl₄ on 5 of the 5 fluorides that have both values, where the mark was 5 of 6. No single step's measured barrier was found.", "A search with twice the effort and another seed led DFT to a highest saddle or a product over 0.1 eV lower in 8 of 28 repeated cases (by up to 1.19 eV), and to another sort of outcome in 3. On bare oxides alone, it found a lower one in 4 of 7. A finer k-mesh changed 14 cases' energies by 0.003 eV on average (0.4% of their mean size), and by at most 0.01.", "Molecules and crystals passed our check of the changes between like cases, against measured or tabulated enthalpies, which include the vibrations that these energies lack. r²SCAN+rVV10's mean errors, with their shares of the enthalpies' mean size, were 0.17 eV (5%) for 19 sublimations of halides, 0.10 eV (9%) for 13 gaseous dimers and adducts, 0.31 eV (33%) for 9 gas reactions that each exchange two to four F for Cl (half of it from InF₃ alone) and 0.33 eV (35%) for 4 reactions that form gaseous acetylacetonates. In the first two groups its values mostly lie above the enthalpies. On r²SCAN+rVV10's structures the four shares were 4, 8, 50 and 52% in HSE06-D3(BJ); 11, 10, 39 and 46% in rev-vdW-DF2; 43, 42, 41 and 53% in RPBE; 4, 5, 35 and 24% in ωB97M-V.", "Energies are electronic ones, extrapolated to no smearing, with no zero-point, thermal or entropy terms and no spin–orbit coupling. They hold for this slab and coverage, and the slab's size wasn't varied for this case."], "doubts": ["Binding on this face changes with the number of layers. On the bare slab, split water is bound about 0.1 eV (6%) more weakly than with five or six."], "reacting_bonds": {"site_and_mechanism": "H goes to a terminal F of the same Sn atom", "bonds_to_form": ["Cl158–Sn139", "H157–F151"], "bonds_to_break": ["H157–Cl158"], "bonds_free_to_break_or_stay": ["F151–Sn139"]}, "outcome": "One saddle was found on the path.", "values": [{"quantity": "barrier", "definition": "The energy of the saddle less that of the path's start.", "eV": {"r²SCAN+rVV10": 0.86, "HSE06-D3(BJ)": 0.97, "rev-vdW-DF2": 0.84, "RPBE": 1.11}, "agreement": "The slab's 3 methods with dispersion span 0.13 eV, or 15% of r²SCAN+rVV10's value.", "zero_point_term_to_add_eV": {"r²SCAN+rVV10": -0.03}}, {"quantity": "saddle's energy from the gas", "definition": "The energy of the saddle less that of the reactants apart. It's negative where the saddle lies below the gas's level.", "eV": {"r²SCAN+rVV10": 0.53, "HSE06-D3(BJ)": 0.65, "rev-vdW-DF2": 0.56, "RPBE": 1.14}, "agreement": "The slab's 3 methods with dispersion agree on the sign, and span 0.12 eV, or 23% of r²SCAN+rVV10's value. RPBE, without dispersion, has the same sign as r²SCAN+rVV10.", "zero_point_term_to_add_eV": {"r²SCAN+rVV10": 0.01}}, {"quantity": "reverse barrier", "definition": "The energy of the saddle less that of the path's end.", "eV": {"r²SCAN+rVV10": 1.16, "HSE06-D3(BJ)": 1.34, "rev-vdW-DF2": 1.1, "RPBE": 1.19}, "agreement": "The slab's 3 methods with dispersion span 0.24 eV, or 21% of r²SCAN+rVV10's value.", "zero_point_term_to_add_eV": {"r²SCAN+rVV10": -0.11}}, {"quantity": "largest rise", "definition": "Each method's own largest rise from one state to a later one, between the reactants and the products, among the states that it calculated. In r²SCAN+rVV10 it's from the path's start to the saddle.", "eV": {"r²SCAN+rVV10": 0.86, "HSE06-D3(BJ)": 0.97, "rev-vdW-DF2": 0.84, "RPBE": 1.14}, "agreement": "The slab's 3 methods with dispersion span 0.13 eV, or 15% of r²SCAN+rVV10's value.", "zero_point_term_to_add_eV": {"r²SCAN+rVV10": -0.03}}, {"quantity": "adsorption energy", "definition": "The energy of the path's start less that of the reactants apart. It's negative where the gas binds, before it reacts. Only places near the reacting sites were searched.", "eV": {"r²SCAN+rVV10": -0.34, "HSE06-D3(BJ)": -0.32, "rev-vdW-DF2": -0.28, "RPBE": 0.03}, "agreement": "The slab's 3 methods with dispersion agree on the sign, and span 0.06 eV, or 18% of r²SCAN+rVV10's value.", "zero_point_term_to_add_eV": {"r²SCAN+rVV10": 0.04}}, {"quantity": "reaction energy", "definition": "The energy of the products apart less that of the reactants apart. It's negative where the step releases energy. The surface after was relaxed from this path's end, and may not be in its lowest form.", "eV": {"r²SCAN+rVV10": -0.22, "HSE06-D3(BJ)": -0.38, "rev-vdW-DF2": -0.25, "RPBE": -0.08}, "agreement": "The slab's 3 methods with dispersion agree on the sign, and span 0.16 eV, or 73% of r²SCAN+rVV10's value. RPBE, without dispersion, has the same sign as r²SCAN+rVV10.", "zero_point_term_to_add_eV": {"r²SCAN+rVV10": 0.04}}, {"quantity": "reaction energy before anything leaves", "definition": "The energy of the path's end less that of the reactants apart.", "eV": {"r²SCAN+rVV10": -0.64, "HSE06-D3(BJ)": -0.7, "rev-vdW-DF2": -0.54, "RPBE": -0.05}, "agreement": "The slab's 3 methods with dispersion agree on the sign, and span 0.16 eV, or 25% of r²SCAN+rVV10's value. RPBE, without dispersion, has the same sign as r²SCAN+rVV10.", "zero_point_term_to_add_eV": {"r²SCAN+rVV10": 0.12}}, {"quantity": "desorption energy of what leaves", "definition": "The energy of the products apart less that of the path's end. It includes the surface's relaxation afterwards, and no barrier to it was searched for.", "eV": {"r²SCAN+rVV10": 0.41, "HSE06-D3(BJ)": 0.31, "rev-vdW-DF2": 0.29, "RPBE": -0.03}, "agreement": "The slab's 3 methods with dispersion agree on the sign, and span 0.12 eV, or 29% of r²SCAN+rVV10's value.", "zero_point_term_to_add_eV": {"r²SCAN+rVV10": -0.08}}], "rate_constants": {"about": "log₁₀ of rates in s⁻¹ over one saddle at one site, by harmonic transition-state theory. Each takes its method's energies, and r²SCAN+rVV10's quantum vibrations of the atoms that the zero-point terms cover, with those under 50 cm⁻¹ raised to that. The spread is that of the methods with dispersion. It isn't the whole error, since tunnelling, other paths, anharmonic motion and the other atoms' entropy are left out. None is given where a barrier is too low for the theory, or from a molecule that the method binds by under 3kT. They haven't been checked against measurements, and aren't rates of growth or etching.", "tables": [{"of": "From the gas over the saddle. It's for a free site and an ideal gas at 1 Torr, and holds while adsorbed molecules mostly desorb again. None is given where they would mostly fill the site.", "rates": [{"celsius": 150, "log10_per_second": {"r²SCAN+rVV10": -3.9, "HSE06-D3(BJ)": -5.3, "rev-vdW-DF2": -4.3, "RPBE": -11.2}, "spread_in_decades": 1.4}, {"celsius": 250, "log10_per_second": {"r²SCAN+rVV10": -2.7, "HSE06-D3(BJ)": -3.9, "rev-vdW-DF2": -3.0, "RPBE": -8.6}, "spread_in_decades": 1.2}, {"celsius": 350, "log10_per_second": {"r²SCAN+rVV10": -1.9, "HSE06-D3(BJ)": -2.8, "rev-vdW-DF2": -2.1, "RPBE": -6.8}, "spread_in_decades": 0.9}]}, {"of": "From the path's start over the saddle. The molecule can desorb instead, so this doesn't rank gases by how readily they react.", "rates": [{"celsius": 150, "log10_per_second": {"r²SCAN+rVV10": 1.6, "HSE06-D3(BJ)": 0.3, "rev-vdW-DF2": 1.8, "RPBE": null}, "spread_in_decades": 1.5}, {"celsius": 250, "log10_per_second": {"r²SCAN+rVV10": 3.4, "HSE06-D3(BJ)": 2.3, "rev-vdW-DF2": 3.6, "RPBE": null}, "spread_in_decades": 1.3}, {"celsius": 350, "log10_per_second": {"r²SCAN+rVV10": 4.6, "HSE06-D3(BJ)": 3.8, "rev-vdW-DF2": 4.8, "RPBE": null}, "spread_in_decades": 1.0}]}, {"of": "Backwards from the path's end over the saddle. The molecule can desorb instead, so this doesn't rank gases by how readily they react.", "rates": [{"celsius": 150, "log10_per_second": {"r²SCAN+rVV10": -0.2, "HSE06-D3(BJ)": -2.3, "rev-vdW-DF2": 0.5, "RPBE": null}, "spread_in_decades": 2.8}, {"celsius": 250, "log10_per_second": {"r²SCAN+rVV10": 2.2, "HSE06-D3(BJ)": 0.4, "rev-vdW-DF2": 2.8, "RPBE": null}, "spread_in_decades": 2.4}, {"celsius": 350, "log10_per_second": {"r²SCAN+rVV10": 3.8, "HSE06-D3(BJ)": 2.3, "rev-vdW-DF2": 4.3, "RPBE": null}, "spread_in_decades": 2.0}]}]}, "states": {"about": "All of these are r²SCAN+rVV10's, unless a key names another method. An atom's number is its place in the cell, and a bonded neighbour is any atom within about 1.3 times the sum of the covalent radii, which at a saddle can be a mere contact. Energies count from the surface before the step, with any arriving gas far away. An imaginary wavenumber is from DFT's curvature along a direction that the optimiser's model gave, so its size is a lower limit. Stiff vibrations are the harmonic ones above 1300 cm⁻¹, of the atoms around the reacting bonds alone. A slab's gap and edges are those of the whole thin slab at its k-points, surface states and underside included, so they aren't the material's own. Where a molecule has no bound empty level, its LUMO is a state of its box. The dipole is the whole cell's, and is positive where its positive end is on top.", "in_order": [{"state": "the surface before the step", "is": "a minimum", "lengths_Å": {"F151–Sn139": 1.9}, "bonded_neighbours_Å": {"Sn139": "F151 1.90, O109 2.09, O123 2.09, O131 2.09, O127 2.09, O121 2.09", "F151": "Sn139 1.90"}, "bader_charges_e": {"Sn139": 2.65, "F151": -0.7}, "gap_eV": {"r²SCAN+rVV10": 2.17, "HSE06-D3(BJ)": 3.29}, "band_edges_from_the_vacuum_eV": {"r²SCAN+rVV10": {"highest_filled": -9.93, "lowest_empty": -7.76}, "HSE06-D3(BJ)": {"highest_filled": -10.93, "lowest_empty": -7.64}}, "dipole_e_Å": -0.01}, {"state": "the arriving gas", "is": "a molecule of HCl", "lengths_Å": {"H157–Cl158": 1.28}, "stiff_vibrations_per_cm": [2969], "bonded_neighbours_Å": {"H157": "Cl158 1.28", "Cl158": "H157 1.28"}, "bader_charges_e": {"H157": 0.29, "Cl158": -0.29}, "homo_lumo_gap_eV": {"r²SCAN+rVV10": 7.77, "HSE06-D3(BJ)": 8.29}}, {"state": "the path's start", "is": "a minimum", "energy_eV": -0.34, "lengths_Å": {"Cl158–Sn139": 4.51, "H157–F151": 2.06, "H157–Cl158": 1.29, "F151–Sn139": 1.91}, "stiff_vibrations_per_cm": [2855], "bonded_neighbours_Å": {"Sn139": "F151 1.91, O109 2.08, O131 2.08, O121 2.08, O127 2.09, O123 2.09", "F151": "Sn139 1.91", "H157": "Cl158 1.29", "Cl158": "H157 1.29"}, "bader_charges_e": {"Sn139": 2.66, "F151": -0.71, "H157": 0.35, "Cl158": -0.32, "sum over the atoms from the gas": 0.03}, "gap_eV": {"r²SCAN+rVV10": 0.85, "HSE06-D3(BJ)": 1.62}, "dipole_e_Å": -0.03}, {"state": "the saddle", "is": "a saddle", "energy_eV": 0.53, "lengths_Å": {"Cl158–Sn139": 2.81, "H157–F151": 1.16, "H157–Cl158": 1.51, "F151–Sn139": 2.13}, "angles_deg": {"H157–Cl158–Sn139": 61, "F151–Sn139–Cl158": 61, "Cl158–H157–F151": 147, "Sn139–F151–H157": 92}, "imaginary_wavenumber_per_cm": 288, "stiff_vibrations_per_cm": [1366], "bonded_neighbours_Å": {"Sn139": "O121 2.09, O123 2.09, O131 2.10, O127 2.10, O109 2.19, F151 2.13, Cl158 2.81", "F151": "H157 1.16, Sn139 2.13", "H157": "F151 1.16, Cl158 1.51", "Cl158": "H157 1.51, Sn139 2.81"}, "bader_charges_e": {"Sn139": 2.59, "F151": -0.71, "H157": 0.59, "Cl158": -0.53}, "gap_eV": {"r²SCAN+rVV10": 1.32, "HSE06-D3(BJ)": 2.16}, "dipole_e_Å": 0.17}, {"state": "the path's end", "is": "a minimum", "energy_eV": -0.64, "lengths_Å": {"Cl158–Sn139": 2.31, "H157–F151": 0.94, "H157–Cl158": 2.84, "F151–Sn139": 3.97}, "stiff_vibrations_per_cm": [3726], "bonded_neighbours_Å": {"Sn139": "O127 2.10, O123 2.10, O131 2.10, O121 2.11, O109 2.11, Cl158 2.31", "F151": "H157 0.94", "H157": "F151 0.94", "Cl158": "Sn139 2.31"}, "bader_charges_e": {"Sn139": 2.5, "F151": -0.76, "H157": 0.74, "Cl158": -0.51}, "gap_eV": {"r²SCAN+rVV10": 1.33, "HSE06-D3(BJ)": 2.21}, "dipole_e_Å": 0.06}, {"state": "the surface after the step", "is": "a minimum", "lengths_Å": {"Cl158–Sn139": 2.31}, "bonded_neighbours_Å": {"Sn139": "O131 2.10, O121 2.10, O123 2.10, O127 2.10, O109 2.11, Cl158 2.31", "Cl158": "Sn139 2.31"}, "bader_charges_e": {"Sn139": 2.5, "Cl158": -0.52}, "gap_eV": {"r²SCAN+rVV10": 1.32, "HSE06-D3(BJ)": 2.18}, "band_edges_from_the_vacuum_eV": {"r²SCAN+rVV10": {"highest_filled": -8.92, "lowest_empty": -7.6}, "HSE06-D3(BJ)": {"highest_filled": -9.65, "lowest_empty": -7.46}}, "dipole_e_Å": 0.11}, {"state": "the leaving gas", "is": "a molecule of HF", "lengths_Å": {"H157–F151": 0.92}, "stiff_vibrations_per_cm": [4093], "bonded_neighbours_Å": {"F151": "H157 0.92", "H157": "F151 0.92"}, "bader_charges_e": {"F151": -0.72, "H157": 0.72}, "homo_lumo_gap_eV": {"r²SCAN+rVV10": 9.74, "HSE06-D3(BJ)": 10.74}}]}, "structures": {"about": "Positions in Å of the reacting groups and the atoms that hold them, with the vacuum along +z. The minima and saddles are r²SCAN+rVV10's. The slab is periodic in its plane, so two bonded atoms may be printed a cell apart.", "the path's start": "O109 7.16 0.92 16.06; O121 9.23 0.74 18.05; O123 6.62 -1.09 18.07; O127 5.08 1.11 18.03; O131 7.70 2.93 18.05; Sn139 7.16 0.92 18.14; F151 7.12 0.91 20.06; H157 6.76 -0.73 21.25; Cl158 7.17 -1.87 21.68", "the saddle": "O109 7.17 0.91 16.11; O121 9.22 0.74 18.07; O123 6.62 -1.07 18.07; O127 5.09 1.10 18.01; O131 7.70 2.93 18.01; Sn139 7.16 0.93 18.30; F151 6.48 1.89 20.08; H157 7.03 1.11 20.75; Cl158 7.89 -0.12 20.81", "the path's end": "O109 7.17 0.92 16.09; O121 9.26 0.75 18.04; O123 6.61 -1.11 18.00; O127 5.08 1.10 18.04; O131 7.71 2.93 18.06; Sn139 7.16 0.91 18.20; F151 7.42 3.76 20.95; H157 8.26 3.35 20.83; Cl158 7.20 0.73 20.50"}, "run_times": ["search for a molecule's low forms with the learned potential OrbMol-v2, 2 runs (2 atoms): 9 to 16 s each on 8 vCPUs (AMD EPYC).", "search for the step's paths with the learned potential PET-MAD and D3(BJ) (158 atoms): 3,631 s on 16 vCPUs (AMD EPYC).", "r²SCAN+rVV10 relaxation, with the learned potential PET-MAD choosing the steps, 7 runs (156 to 158 atoms): 44 to 516 s each on 16 vCPUs (AMD EPYC, Intel Xeon).", "r²SCAN+rVV10 single point, with a search for lower electronic states, 10 runs (156 to 158 atoms): 91 to 229 s each on 16 vCPUs (AMD EPYC, Intel Xeon, Intel Xeon 6975P-C).", "r²SCAN+rVV10 relaxation of a molecule in the DFT code, with the learned potential PET-MAD choosing the steps, 3 runs (2 atoms): 9 to 21 s each on 8 vCPUs (AMD EPYC).", "r²SCAN+rVV10 single point of a molecule in the DFT code, with a search for lower electronic states, 5 runs (2 atoms): 14 to 37 s each on 8 vCPUs (AMD EPYC).", "r²SCAN+rVV10 search for saddles and their ends in the DFT code, with the learned potential PET-MAD choosing the steps (158 atoms): 1,996 s on 16 vCPUs (Intel Xeon).", "rev-vdW-DF2 single point of a molecule in the DFT code, with a search for lower electronic states, 4 runs (2 atoms): 14 to 21 s each on 8 vCPUs (AMD EPYC).", "RPBE single point of a molecule in the DFT code, with a search for lower electronic states, 4 runs (2 atoms): 8 to 9 s each on 8 vCPUs (AMD EPYC).", "HSE06-D3(BJ) single point of a molecule in the DFT code, with a search for lower electronic states, 4 runs (2 atoms): 13 to 19 s each on 8 vCPUs (AMD EPYC).", "rev-vdW-DF2 single point, with a search for lower electronic states, 3 runs (156 atoms): 101 to 158 s each on 16 vCPUs (AMD EPYC, Intel Xeon).", "RPBE single point, with a search for lower electronic states, 3 runs (156 atoms): 62 to 97 s each on 16 vCPUs (AMD EPYC, Intel Xeon).", "HSE06-D3(BJ) single point, with a search for lower electronic states (156 atoms): 19 s on one H100.", "rev-vdW-DF2 single points on 4 structures in the DFT code, with a search for lower electronic states (158 atoms): 401 s on 16 vCPUs (Intel Xeon).", "RPBE single points on 4 structures in the DFT code, with a search for lower electronic states (158 atoms): 289 s on 16 vCPUs (Intel Xeon).", "HSE06-D3(BJ) single points on 4 structures in the DFT code, with a search for lower electronic states (158 atoms): 87 s on one H100.", "r²SCAN+rVV10 force constants by finite differences in the DFT code, 5 runs (156 to 158 atoms): 614 to 1,402 s each on 16 vCPUs (Intel Xeon).", "r²SCAN+rVV10 force constants by finite differences in the DFT code, 2 runs (2 atoms): 25 to 41 s each on 8 vCPUs (AMD EPYC).", "search for bound states with the learned potential PET-MAD and D3(BJ) (158 atoms): 303 s on 16 vCPUs (Intel Xeon).", "HSE06-D3(BJ) single point, with a search for lower electronic states, 2 runs (156 atoms): 15 to 19 s each on one H200.", "ωB97M-V single point, with a search for lower electronic states, 2 runs (156 atoms): 35 to 38 s each on one H200.", "search for low forms with the learned potential PET-MAD and D3(BJ) (156 atoms): 1,111 s on 16 vCPUs (AMD EPYC).", "r²SCAN+rVV10 relaxation of a molecule in the DFT code, with the learned potential OrbMol-v2 choosing the steps, 2 runs (2 atoms): 12 to 13 s each on 16 vCPUs (AMD EPYC).", "ωB97M-V single point of a molecule in the DFT code, with a search for lower electronic states, 2 runs (2 atoms): 60 to 66 s each on 8 vCPUs (AMD EPYC)."]}